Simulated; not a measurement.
{"formula": "Li2PaRuO6", "space_group": "R-3", "property": "Mössbauer parameters", "of": {"nucleus": "99Ru"}, "method": {"name": "r²SCAN", "program": "dft", "known_error": "In our tests its isomer shifts missed 11 measured ones by 0.06 mm/s on average, of a range of 1.9."}, "notes": ["The parameters are for atoms at rest. Velocities are for the γ ray of 89.4 keV. The coupling is eQVzz, for the excited level's tabulated quadrupole moment Q of +231 mb (Stone, IAEA, INDC(NDS)-0833, 2021).", "The hyperfine field rests on the calculated magnetic order, leaves out its orbital and dipolar parts, which can be as large, and isn't given as a value. In our tests on two oxides, with parallel spins, it was 0.9 and 2.9 times the measured one.", "The isomer shift is against Ru metal, from the density at the nucleus by a straight line that is fitted to the measured shifts of 11 sites. Four of those are complex ions, which we calculated in salts of our own choice. We haven't compared this nucleus's calculated couplings with measured ones.", "Spin–orbit coupling is left out, which can move the gradients at and beside Pa. In our tests it moved some heavy elements' by next to nothing, and Bi's in Bi₂Se₃ by over half.", "The gradients are those of the magnetic state, whose order, uneven filling of the orbitals or slight distortion can give a site a gradient or an asymmetry that the structure's symmetry forbids.", "The gradient at Ru depends on how its open d shell is filled, which spin–orbit coupling, left out here, can change. In our tests on four salts of Fe with nearly degenerate d orbitals, the splittings were mostly 1.6 to 3 times too large.", "The remaining notes are on the crystal's structure and ground state.", "Few compounds of Pa have been made, so a missing competing phase is likelier than usual.", "A non-collinear magnetic order, of which none was calculated, may be lower.", "The magnetic orders were compared without spin–orbit coupling, which is strong on Ru, and can change which is lowest.", "r²SCAN can choose the wrong magnetic order, or give one to a crystal that really has none."], "caution": "The crystal's structure or ground state is in some doubt; see the notes after the results.", "structure": {"cell": {"a": 5.133, "c": 15.035}, "sites": [["Li", "6c", 0, 0, 0.2029], ["Pa", "3a", 0, 0, 0], ["Ru", "3b", 0, 0, 0.5], ["O", "18f", 0.0089, 0.3696, 0.2406]], "relaxed_in": "r²SCAN", "starting_structure": "a calculated one from the Alexandria database"}, "values": {"sites": {"Ru": {"isomer_shift_mm_per_s": 0.06, "quadrupole_coupling_mm_per_s": -0.03, "Vzz_1e21_V_per_m2": -0.34, "asymmetry": 0.69, "Vzz_axis": "at 50° to its shortest bond (to O)", "contact_hyperfine_field_T": null}}}, "ground_state": {"method": "r²SCAN", "program": "dft", "energy_above_hull_meV_per_atom": 47, "magnetic_order": "antiferromagnetic"}, "notes_on_the_results": {"notes": ["At Ru the calculation gives a contact hyperfine field of size 49.7 T.", "By Löwdin's projections, Ru's d orbitals hold 5.92 electrons, and dxy + dx²−y² − (dxz + dyz)/2 − dz² is 0.00, with z along the axis of Vzz. These counts move charge from anions to cations, so they compare only between sites with like neighbours, and to about 0.03 electron. A positive imbalance makes Vzz more positive, but uneven p orbitals, which aren't counted, often outweigh it.", "The remaining notes are on the crystal's structure and ground state.", "Without a U, the gap in r²SCAN of a compound with moments on an open d shell can be several times too narrow."]}, "run_times": {"this_property": ["r²SCAN single point with electric field gradients (20 atoms, 192 k-points, spin-polarised): 21 s on 16 vCPUs (AMD EPYC).", "r²SCAN single point (20 atoms, 192 k-points, spin-polarised): 57 s on 16 vCPUs (Intel Xeon).", "Together these used 21 vCPU-minutes."]}}